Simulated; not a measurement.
{"property": "capture of carriers at a defect's level", "host": "α-Al₂O₃", "formula": "Al2O3", "space_group": "R-3c", "defect": "Pd on a site of Al", "symbol": "Pd_Al", "level": "(0/-1)", "series": ["Capture at the levels of Pd_Al in α-Al₂O₃", "Capture at the (0/-1) level of Pd_Al in α-Al₂O₃, alone and with a neighbouring defect", "Capture at the (0/-1) level of defects on a site of Al in α-Al₂O₃", "Capture at the (0/-1) level of Pd on a cation's site, in several hosts"], "method": "Every value is calculated by DFT, and not measured, in our plane-wave PAW DFT code. Each is under its method's name: the screened hybrid HSE06; DD-r²SCAN, which is r²SCAN with a share of 1/ε∞ = 0.322 of unscreened exact exchange; the middle-range hybrid HISS; or plain r²SCAN, whose gap is too narrow. The cell has 190 sites, on r²SCAN's lattice, with one mean-value k-point and smooth cutoffs centred on 510 eV (HSE06 and HISS) and 540 eV (DD-r²SCAN and r²SCAN). Each charge's start came from a search of many sites, shapes and spins in r²SCAN and HSE06. HSE06 relaxed those starts. To find two states that a downhill path joins, one charge's structure is then given the other charge and relaxed. Each method relaxed both states at those spins, and followed each along the line through the minima, with closed shells kept unpolarised. Lower electronic states were searched for at both minima's structures, and not at the other points. The points take a looser SCF tolerance than the default, which moved a test's energy by under 0.2 meV. Where the carrier leaves its orbital on the defect, the difference of the two curves is extended as a straight line. Levels have Kumagai and Oba's correction (Phys. Rev. B 89, 195205), and count from that method's own band edges. The ions beyond the cell are added, as a second vibration that a point charge displaces, to the relaxation energies, Huang–Rhys factors, light, barriers and cross-sections. Cross-sections follow Alkauskas, Yan and Van de Walle (Phys. Rev. B 90, 075202), on each method's anharmonic curves. All take HSE06's electron–phonon coupling with the bands within 26 meV of the edge, uncorrected for the cell's charge, and a point charge's Sommerfeld factor at HSE06's harmonic mean mass. That analysis is by our own code. There is no spin–orbit coupling, dispersion term, vibrational entropy or narrowing of the gap by vibrations.", "lab_check": {"result": "This kind missed most of the marks that were set before it was compared with measurements. Only its levels passed. The figures are HSE06's, mostly for Si, Ge and GaN, and no gate oxide or silicon nitride was checked.", "levels": "Passed in HSE06 and DD-r²SCAN, and missed in the other two. 55 of 57 were found, and missed by 0.13 eV on average (10% of the gap), and by up to 0.67. DD-r²SCAN's missed by 0.13, HISS's by 0.18 and r²SCAN's by 0.28. Differences within a host missed by 0.14 eV, which is 90% of their mean size, though those over 0.2 eV had the right sign in 93% of pairs. The only three in oxides (Ga₂O₃ and ZnO) were all about 0.4 eV too shallow (34 to 71% of their depth). HSE06's gaps of GaN and AlN are 8% too narrow, and the other hybrids' 5 to 16% too wide. Oxides' gaps may be further off.", "relaxation_energies": "Missed. 20 were too large by 0.17 eV on average (53% of the measured mean), as an offset and not a factor, and the other hybrids' were larger still. In GaN about 0.07 eV of that comes from how the measured ones are defined. Changes within a host were good to 28%, and those over 0.1 eV had the right sign in 96% of pairs. Ten phonon energies were 37% too low, largely as they leave out the ions beyond the cell.", "light": "Missed. All 16 energies were too low, by 0.45 eV on average (17%; DD-r²SCAN's missed by 12% and HISS's by 11%) and by up to 1.3 in ZnO, though changes over 0.2 eV within a host all had the right sign. Ten widths in GaN were within 11% on average, but their order was unreliable.", "cross_sections": "Missed badly. 30 of 44 got a value. The 16 that release under three times their relaxation energy were off by a median factor of 10, and by up to 10⁵. The other 14 were off by a median factor of about 6,000, and by up to 10¹⁰ or more, nearly all too low, as were all 7 at attractive centres.", "barriers": "Missed. The cross-sections' own had a value for only 11, which missed by 0.02 eV on average, or as much as their size. Of the 16 classical barriers on the curves, 8 were under 0.1 eV, and the rest were 0.12 to 2.3 eV. So a high barrier or a small cross-section here doesn't show that the real capture is slow."}, "known_error": "A random sample, of 69 levels of 25 defects, was repeated in HSE06 in a cell about twice as large, at one k-point. In gaps over 2 eV the levels moved by 0.3% of the gap on average, the relaxation energies by 1.5% of their mean and the barriers by 5% of theirs. In narrower gaps those were 1.3%, 7% and 27%, the last mostly in a few cases. Cross-sections typically moved under twofold, but at worst by over 10⁵ (in Ge). By the later, fuller set of those repeats, about one in nine distances between the minima, and one in seven Huang–Rhys factors, moved by 10% or more. Searching 26 crossings in all coordinates changed their barriers by about 20% of their mean, and lowered 5 by over 0.1 eV. In a small cell, VASP's HSE06 repeated 172 sums of the two relaxation energies to 0.3% of their mean in the wider gaps, and to 0.5% in the narrower. In one more it ended in another electronic state, and was 55% higher. A barrier that rests on an extended curve is rough. Searching 47 defects again, with three times the random moves, found a state that was over 0.1 eV lower at 5 of their 154 stable charges (3%), all in oxides.", "definitions": "Q is the mass-weighted distance along the straight line from the higher charge's minimum (x = 0) to the lower's (x = 1). A charge's relaxation energy is its energy at the other's structure above its own minimum. Its phonon energy is from the cell's curvature along Q about that minimum, and its Huang–Rhys factor counts the phonons in its relaxation. A barrier on the curves is the least classical energy at which the two states meet, with the carrier at its band's edge. Tunnelling or a crossing off the line can make a real activation energy far lower, and a repulsive centre's field adds to it. Marcus's is (released − λ)²/4λ, for the mean relaxation energy λ, where the two are within twofold. A capture is inverted if it releases more than the final charge's relaxation energy. Light's energies are vertical ones, between the level and that band's edge. They're given where they lie in the gap and both charges keep the carrier on the defect, and don't show that it glows. A width is at half height, for a Gaussian. It takes one vibration along the line for all those in the cell, and so is narrower than they would give wherever soft and stiff ones both take part. A cross-section is for direct capture by many phonons alone, into one final structure, and is the coefficient over √(3kT/m), with the density-of-states mass. It leaves out capture through excited or hydrogen-like states, other vibrations, Auger capture and light, so a real one can be far larger. The carrier is taken to be in its band, though many oxides trap holes by themselves. A host's atom between the sites, with an empty site beside it, has sometimes just swung aside by about 1 Å, with its bonds whole. A small v is a vacancy.", "notes_with_values_in_HSE06_unless_they_name_another_method": ["Some of these results are doubtful; see the notes after them."], "band_gap_eV": {"HSE06": 8.11, "DD-r²SCAN": 10.15, "HISS": 9.45, "r²SCAN": 7.15}, "level_above_valence_band_eV": {"HSE06": 3.6, "DD-r²SCAN": 4.22, "HISS": 3.97, "r²SCAN": 2.98}, "distance_between_the_minima_u½Å": {"HSE06": 1.63, "DD-r²SCAN": 1.69, "HISS": 1.69, "r²SCAN": 1.59}, "longest_move_of_an_atom_Å": {"HSE06": 0.13, "DD-r²SCAN": 0.14, "HISS": 0.14, "r²SCAN": 0.12}, "part_of_each_relaxation_energy_from_ions_beyond_the_cell_eV": 0.39, "states": [{"charge": 0, "net_spin_μB": 1, "relaxation_energy_eV": {"HSE06": 1.36, "DD-r²SCAN": 1.47, "HISS": 1.5, "r²SCAN": 1.24}, "phonon_energy_meV": {"HSE06": 58, "DD-r²SCAN": 60, "HISS": 60, "r²SCAN": 56}, "Huang_Rhys_factor": {"HSE06": 20.0, "DD-r²SCAN": 22.0, "HISS": 22.0, "r²SCAN": 19.0}}, {"charge": -1, "net_spin_μB": 2, "structure_in_HSE06": "One Pd lies on a 6-fold site of Al, with 6 O at 2.07 to 2.18 Å and 1 Al at 2.68 Å.", "relaxation_energy_eV": {"HSE06": 1.49, "DD-r²SCAN": 1.61, "HISS": 1.63, "r²SCAN": 1.37}, "phonon_energy_meV": {"HSE06": 56, "DD-r²SCAN": 57, "HISS": 58, "r²SCAN": 55}, "Huang_Rhys_factor": {"HSE06": 23.0, "DD-r²SCAN": 25.0, "HISS": 25.0, "r²SCAN": 21.0}}], "electron_capture": {"reaction": "Pd_Al(0) + e⁻ → Pd_Al(-1)", "centre": "neutral", "energy_released_eV": {"HSE06": 4.51, "DD-r²SCAN": 5.93, "HISS": 5.47, "r²SCAN": 4.17}, "barrier_on_the_curves_eV": {"DD-r²SCAN": "over 2.5"}, "Marcus's_barrier_eV": {"HSE06": 1.66, "DD-r²SCAN": "over 2.5", "HISS": 2.44, "r²SCAN": 1.58}, "emitted_light_eV": {"HSE06": 3.02, "DD-r²SCAN": 4.32, "HISS": 3.85, "r²SCAN": 2.8}, "its_width_at_0_K_eV": {"HSE06": 0.79, "DD-r²SCAN": 0.82, "HISS": 0.82, "r²SCAN": 0.76}, "absorbed_light_that_frees_the_carrier_eV": {"HSE06": 5.87, "DD-r²SCAN": 7.4, "HISS": 6.98, "r²SCAN": 5.41}, "doubts_on_the_cross_section": "In HSE06 the capture releases over three times its relaxation energy, where one vibration gives far too little, and other routes usually take over. The coupling along the line is very weak, as it is where symmetry forbids it, so other vibrations, or a band just past the edge, may carry the capture.", "direct_multiphonon_cross_section_at_300_K_cm²": {"HSE06": "under 1e-24", "DD-r²SCAN": "under 1e-24", "HISS": "under 1e-24", "r²SCAN": "under 1e-24"}, "in_HSE06": {"coupling_eV_per_u½Å": 0.0007, "coupling_taken_at": "Pd_Al(0)", "Sommerfeld_factor_at_300_K": 1.0}}, "hole_capture": {"reaction": "Pd_Al(-1) + h⁺ → Pd_Al(0)", "centre": "attractive", "energy_released_eV": {"HSE06": 3.6, "DD-r²SCAN": 4.22, "HISS": 3.97, "r²SCAN": 2.98}, "barrier_rests_on_an_extended_curve_in": "HSE06, DD-r²SCAN, HISS and r²SCAN", "Marcus's_barrier_eV": {"HSE06": 0.83, "DD-r²SCAN": 1.17, "HISS": 0.92, "r²SCAN": 0.54}, "emitted_light_eV": {"HSE06": 2.24, "DD-r²SCAN": 2.75, "HISS": 2.47, "r²SCAN": 1.74}, "its_width_at_0_K_eV": {"DD-r²SCAN": 0.7, "HISS": 0.71}, "absorbed_light_that_frees_the_carrier_eV": {"HSE06": 5.1, "DD-r²SCAN": 5.82, "HISS": 5.6, "r²SCAN": 4.35}, "doubts_on_the_cross_section": "An attractive centre often captures much faster through its hydrogen-like states.", "direct_multiphonon_cross_section_at_300_K_cm²": {"HSE06": 6.1e-22, "DD-r²SCAN": "under 1e-24", "HISS": 1.1e-23, "r²SCAN": 6.8e-20}, "in_HSE06": {"coupling_eV_per_u½Å": 0.0045, "coupling_taken_at": "Pd_Al(0)", "Sommerfeld_factor_at_300_K": 15.0, "coefficient_at_300_K_cm³_per_s": 4.9e-15, "cross_section_cm²": {"150 K": 3.6e-22, "450 K": 2.4e-21}, "its_activation_energy_near_300_K_eV": 0.06}}, "agreement_between_methods": {"the_level_lies": {"in the gap's lower half": "HSE06, DD-r²SCAN, HISS and r²SCAN"}, "the_lower_barrier_on_the_curves_is": {"the hole's": "HSE06, DD-r²SCAN, HISS and r²SCAN"}, "the_electron's_capture_is": {"inverted": "HSE06, DD-r²SCAN, HISS and r²SCAN"}, "the_hole's_capture_is": {"inverted": "HSE06, DD-r²SCAN, HISS and r²SCAN"}, "range_of_λ_among_the_hybrids_as_percent_of_its_mean": 9}, "atoms_in_HSE06": {"orbital_that_takes_the_carrier": "By Löwdin's projections at x = 0.5 and one k-point, which can make like atoms differ, it has 52% on Pd1 (mostly d), 11% on O1 (mostly p), 11% on O2 (mostly p), 11% on O4 (mostly p) and 11% on O3 (mostly p), and 0% on the half of the atoms that is furthest from the defect.", "bonds_and_near_distances_that_change_most_Å_from_0_to_-1": ["O3–Pd1 2.012 → 2.175", "O4–Pd1 2.013 → 2.175", "O1–Pd1 1.982 → 2.073", "O2–Pd1 1.985 → 2.073", "Al2–O1 1.925 → 1.847", "O4–Al1 2.024 → 1.953"], "columns": "atom | place at x = 0, in Å from the defect's middle | move to x = 1, in Å | moments at x = 0 and 1, in μB | Bader charges likewise", "nearest_atoms": ["Pd1 | 0.00 0.00 0.00 | 0.01 0.01 -0.09 | 0.60 1.36 | 1.32 1.04", "O1 | -0.78 -1.58 -0.91 | -0.04 -0.12 -0.03 | 0.02 0.09 | -1.49 -1.60", "O2 | -0.98 1.47 -0.91 | -0.07 0.10 -0.03 | 0.02 0.09 | -1.49 -1.60", "O3 | 0.72 -1.32 1.34 | 0.03 -0.05 0.09 | 0.02 0.10 | -1.50 -1.62", "O4 | 0.78 1.30 1.33 | 0.05 0.04 0.09 | 0.02 0.10 | -1.50 -1.62", "O5 | 1.87 0.14 -0.94 | 0.02 0.00 0.00 | 0.13 0.09 | -1.57 -1.60", "O6 | -1.58 0.06 1.45 | 0.02 -0.01 -0.03 | 0.14 0.10 | -1.58 -1.62", "Al1 | -0.03 0.01 2.66 | 0.04 0.00 -0.07 | 0.00 0.00 | 2.59 2.59", "Al2 | 0.01 -2.75 -2.22 | -0.03 -0.02 0.01 | 0.00 0.00 | 2.59 2.59"]}, "curves_in_HSE06": {"columns": "x | Q in u½Å | the cell's energy in eV above its own minimum, of Pd_Al(0) | of Pd_Al(-1). Brackets mark a point that the curve leaves out, as one charge's electrons are changing their state there or before it, and a dash one that wasn't obtained.", "points": ["-1.42 | -2.32 | 2.621 | 7.200", "-1.07 | -1.75 | 1.418 | 5.116", "-0.72 | -1.18 | 0.616 | 3.437", "-0.37 | -0.60 | 0.152 | 2.105", "0.00 | 0.00 | 0.000 | 1.096", "0.25 | 0.41 | 0.066 | 0.605", "0.50 | 0.82 | 0.258 | 0.264", "0.75 | 1.22 | 0.565 | 0.065", "1.00 | 1.63 | (0.969) | 0.000", "1.37 | 2.23 | (1.529) | 0.133", "1.78 | 2.91 | – | 0.590", "2.22 | 3.62 | – | 1.389", "2.68 | 4.38 | – | 2.587"]}, "host_crystal": {"primitive_cell_Å": ["-4.7596 0.0000 0.0000", "2.3798 -4.1219 0.0000", "-2.3798 1.3740 4.3321"], "supercell_matrix": [[-2, -3, -1], [0, 2, -1], [3, 0, -1]], "nearest_image_Å": 12.7, "means_over_directions_in_r²SCAN": {"optical_permittivity": 3.1, "static_permittivity": 10.1, "mean_longitudinal_optical_phonon_meV": 108}, "masses_of_one_band_and_valley_in_HSE06": {"electron": {"density_of_states": 0.38, "harmonic_mean": 0.38}, "hole": {"density_of_states": 2.1, "harmonic_mean": 0.9}}}, "notes_on_the_results": {"notes_with_values_in_HSE06_unless_they_name_another_method": ["In HSE06 and r²SCAN the carrier changes its orbital on the defect between the minima. The curves keep to one orbital, so barriers beyond that change are less sure."]}, "run_times": ["HSE06 relaxation and search for lower electronic states in our DFT code, 3 runs (190 atoms): 17 to 29 s each on one H200.", "HSE06 in our DFT code: both charges' relaxations, the points of both curves, and the searches for lower electronic states (190 atoms): 177 s on one H100.", "HSE06 relaxation of the perfect supercell, and band edges in the primitive cell, in our DFT code (190 atoms): 22 s on one H200.", "HSE06 electron–phonon couplings with the band edges in our DFT code (190 atoms): 119 s on one H200.", "DD-r²SCAN in our DFT code: both charges' relaxations, the points of both curves, and the searches for lower electronic states (190 atoms): 230 s on one H200.", "DD-r²SCAN relaxation of the perfect supercell, and band edges in the primitive cell, in our DFT code (190 atoms): 14 s on one H200.", "HISS in our DFT code: both charges' relaxations, the points of both curves, and the searches for lower electronic states (190 atoms): 205 s on one H200.", "HISS relaxation of the perfect supercell, and band edges in the primitive cell, in our DFT code (190 atoms): 28 s on one H200.", "r²SCAN in our DFT code: both charges' relaxations, the points of both curves, and the searches for lower electronic states (190 atoms): 824 s on 32 vCPUs (Intel Xeon).", "r²SCAN relaxation of the perfect supercell, and band edges in the primitive cell, in our DFT code (190 atoms): 12 s on 32 vCPUs (AMD EPYC)."]}